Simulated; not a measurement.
{"formula": "YPdP", "space_group": "P2_1/m", "property": "orbital make-up of the electronic states", "method": {"name": "r²SCAN, with Löwdin's projections of the states", "program": "our DFT code", "known_error": "In our tests on 61 crystals, our DFT code and VASP agreed within 0.05 eV on a centre and 1 point on a share nine times in ten, but another choice of orbitals often changes a share by 10 to 60% of itself, and typically moves a centre by 0.1 eV, or by 0.3 for an early metal's d and 0.7 for a metal's p."}, "notes": ["Our DFT code projects the states on free atoms' orbitals, made orthogonal by Löwdin's method, and our own script averages over energy, so counts and shares are approximate.", "A shell's centre is the mean energy of the middle 80% of its filled states, over all its element's atoms, and its marks are the means around their 10% and 90% points. Its count includes its share of the bonds, so a formally empty shell has one too.", "Energies are from the Fermi level, and states are counted down to −12 eV, or −17 for Y 4d and P 3p. A shell may have gaps between its marks, so its centre is a mean and needn't be a level. Weight in a distant band can pull a mark far out, and the centre too.", "Densities of states are of both spins, and are converged to about 5%, except beside narrow peaks and in dips. Those at the Fermi level are averaged over about 0.1 eV, so beside a steep edge they take in its tail.", "The rest of the states lies in shells that aren't named, such as most elements' outer s, or in no orbital, as between the atoms. Most metals' empty p shells aren't projected on, so their neighbours' counts and shares take in part of that weight.", "The d shell of Y is wide enough to take in part of the neighbours' states, so its weight in the filled states and at the Fermi level can be too high."], "caution": "The crystal's structure or ground state is in some doubt; see the notes after the results.", "structure": {"cell": {"a": 6.862, "b": 4.012, "c": 11.715, "beta": 90.63}, "sites": [["Y", "2e", 0.0313, 0.25, 0.1231], ["Y", "2e", 0.1662, 0.25, 0.4224], ["Y", "2e", 0.5354, 0.25, 0.2074], ["Pd", "2e", 0.1254, 0.25, 0.7067], ["Pd", "2e", 0.5036, 0.25, 0.5923], ["Pd", "2e", 0.6483, 0.25, 0.9575], ["P", "2e", 0.2529, 0.25, 0.9192], ["P", "2e", 0.7512, 0.25, 0.4123], ["P", "2e", 0.7581, 0.25, 0.7496]], "relaxed_in": "r²SCAN", "starting_structure": "a calculated one from the Alexandria database"}, "values": {"filled_shells": {"Y 4d": {"electrons_per_atom": 2.1, "centre_eV": -3.34, "lower_mark_eV": null, "upper_mark_eV": -1.0}, "Pd 4d": {"electrons_per_atom": 9.3, "centre_eV": -3.55, "lower_mark_eV": -5.3, "upper_mark_eV": -1.8}, "P 3p": {"electrons_per_atom": 3.8, "centre_eV": -3.94, "lower_mark_eV": -5.9, "upper_mark_eV": -1.3}}, "states_at_the_fermi_level_per_eV_per_atom": 0.11, "mean_states_per_eV_per_atom_in_ranges_from_the_fermi_level": {"−1.5 to 0 eV": 0.38, "−0.3 to 0 eV": 0.15, "0 to 0.3 eV": 0.086, "0 to 1.5 eV": 0.37}, "shares_at_the_fermi_level_percent": {"Y 4d": 45, "Pd 4d": 26, "P 3p": 21, "the rest": 8}, "states_at_the_fermi_level_per_eV_per_atom_of_its_element": {"Y 4d": 0.15, "Pd 4d": 0.089, "P 3p": 0.072}}, "ground_state": {"method": "r²SCAN", "program": "our DFT code", "energy_above_hull_meV_per_atom": 18, "magnetic_order": "none"}, "notes_on_the_results": {"notes": ["Part of Y 4d lies far down, among the s bands, which pull its lower mark down to −8.8 eV, so that isn't given as a value.", "Within 1.5 eV of the Fermi level the density of states, per eV and atom and averaged over about 0.1 eV, is highest (0.92) at −1.45 eV. Within 1.5 eV of the Fermi level it is lowest (0.077) at +0.10 eV.", "The remaining notes are on the crystal's structure and ground state.", "The crystal lies 18 meV per atom above another structure of this formula, one built by analogy with a form of YNiP, in space group P6_3/mmc."]}, "run_times": {"this_property": ["Our DFT code, r²SCAN single point with density of states (18 atoms, 135 k-points, 960-point k-mesh for the density of states): 78 s on 16 vCPUs (Intel Xeon)."]}}